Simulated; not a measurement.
{"kind": "the pinning of a ferroelectric domain wall by a point defect", "material": "AlN", "phase": "wurtzite (P6₃mc), whose non-polar parent has flat hexagonal layers. That phase is assumed, and needn't be the stable one, nor switch in practice", "condition": "on its own relaxed lattice", "wall": "180° wall on (21-30), an IDB* with a kink every 2½ cells, whose step moves those kinks", "defect": "a vacancy of Al paired with O in place of N, with a charge of −2", "site": "at (0.333, 0.667, 0) and (0.333, 0.667, −0.5) of the non-polar parent's cell", "method": "Plane-wave PAW DFT at 0 K, with no applied field and no zero-point energy, in our DFT code, whose builds are named with the runs below. The main method is r²SCAN+rVV10, on whose forces the structures were relaxed. The periodic cell has 216 sites and two walls, and is 27 Å long. Its vectors are held at the clean cell's, midway through a step. The defect repeats every 8.2 Å along the wall, one to 82 Å², and every energy is for that area. A uniform background balances its charge, with no correction. Its images make a charged sheet, whose field can attract a wall that is more polarisable than a domain. One wall was put at 8 places, 1.0 Å apart. At each, the defect began on its own site, wherever the switching had carried that, and its diffusion wasn't searched. Deep in a domain the defect lies 8.5 Å or more from either wall. Each time DFT relaxed it, the learned potential PET-MAD then relaxed 11 shaken copies, and DFT tried the lowest other forms that it found, and those from the wall's other places, if any. A wall's stated distance leaves out any slide or lean of under a fifth of a step. At its lowest place, the host's moves and any empty site count from a clean cell whose wall lies only about there, which can shift them by 0.1 Å or more. A climbing elastic band joins each place to the next. It began on the clean wall's path, and on another too where PET-MAD found a lower one from other orders of the moving rows. The values in r²SCAN, PBEsol, LDA and HSE06 are single points on the main method's structures, stretched to each one's own lattice, which tend to agree better than separate relaxations would. Our DFT code's energies are on a shifted 2×2×1 k-mesh, at a cutoff of 540 eV (510 in HSE06). Its search for lower electronic states was on for each of those points, which were closed shells, without spin.", "numerical_checks": "For 55 cases in AlN, GaN and ZnO, a cell of 1.5 or 2 times the area, with longer columns, changed 54 bindings by 0.012 eV on average (7% of their mean size, and 0.15 eV at most, though some under 0.04 eV rose by half or more), and one by 0.22 eV, or 46% (GaN's N vacancy with a charge of +3, which took another form in the wider cell). But the barrier through the defect, less the clean wall's, fell in 46 of the 47 that have one, on average by about 100% of its mean size, and in nine enough to change its sign. For three defects in PbTiO₃, at 2.25 times the area, those two changes were 27% and 87%. For six at HfO₂'s Pbca wall, at twice the area, they were 7% and 104%, and for a charged vacancy the second changed sign. At another of HfO₂'s (010) walls three bindings fell by 8 to 38%, most for a charged vacancy that had held the wall partway through a step. So barriers, and such bindings, hold only for the cell that is named. Other walls of fluorites, and the niobates, hadn't been compared so. In 16 cases VASP's bindings on the same structures differed by 4% on average. Three times as many shaken copies changed none of 15 defects in AlN, HfO₂ and PbTiO₃ by over 1 meV, but shakes can miss a lower form altogether. Only fluorites can have had such starts, and the method says if they did. ", "series": ["The 180° wall on (21-30), an IDB* with a kink every 2½ cells, whose step moves those kinks, in AlN, on its own relaxed lattice, with a defect at (0.333, 0.667, 0) and (0.333, 0.667, −0.5) of the non-polar parent's cell, in a supercell of 216 sites, changing the defect"], "lab_check": "No measured barrier or binding energy was found, nor any directly measured wall energy, so those are unchecked. The main method met five of six marks on walls' structure and gap, which were set beforehand. At GaN's (10-10) wall one domain's Ga layers lie 7.5 pm along c from the other's N layers, against a measured 8 ± 1 (7% less), and the wall expands by 4.7 pm, against 0 ± 4, which is the miss (1.7% of the planes' spacing; Labat et al., doi:10.1021/acsnano.5b03857). That plane is lower than (11-20), as is seen. The gap there is unchanged within 0.4%, where luminescence suggests a fall of 0.55% (arXiv:1607.04036). That met its mark only barely, so small changes of a gap shouldn't be trusted. In GaN with 31% Sc, the steps between facing columns are 2% larger for the metals, and 15% smaller for N, than those imaged in a film that its authors modelled at that share (arXiv:2312.08645).", "doubts": ["Some of these results are doubtful; see the notes after them."], "frame": "The wall lies in the xy plane, with the domain A above it and B below, and a step moves it upwards, so that B grows. From the non-polar parent, A's cations are shifted against its anions towards +x, and B's towards −x, and at a 90° wall both towards +z as well. A row is a line of atoms along x.", "meanings": "The binding energy is how far the lowest of the wall's places lies below the defect deep in the domain that it prefers. It's about zero or negative for a defect that repels the wall. The highest climb is the largest rise from any place to a later one as the wall passes, where steps beyond those calculated are taken to have the clean barrier.", "binding_energy_eV": {"r²SCAN+rVV10": 0.294, "r²SCAN": 0.274, "PBEsol": 0.292, "LDA": 0.306, "HSE06": 0.282}, "energy_deep_in_B_less_that_deep_in_A_eV": {"r²SCAN+rVV10": -0.862, "r²SCAN": -0.833, "PBEsol": -0.819, "LDA": -0.848, "HSE06": -0.834}, "clean_wall's_barrier_eV": {"r²SCAN+rVV10": 1.025, "r²SCAN": 1.027, "PBEsol": 0.94, "LDA": 0.976, "HSE06": 1.011}, "highest_climb_to_pass_the_defect_upwards_and_downwards_eV": {"r²SCAN+rVV10": [1.431, 2.181], "r²SCAN": [1.42, 2.134], "PBEsol": [1.34, 2.051], "LDA": [1.388, 2.13], "HSE06": [1.413, 2.128]}, "agreement": "The methods agree on the sign of the defect's binding energy to the wall, and span 10% of the largest value. The methods agree on the sign of the highest climb to pass the defect, in the harder direction, less the clean wall's barrier, and span 4% of the largest value.", "as_the_wall_passes": {"states": ["defect deep in A", "wall 3.4 Å below the pair's middle", "top of band 1", "wall 2.4 Å below the pair's middle", "top of band 2", "wall 1.4 Å below the pair's middle", "top of band 3", "wall 0.3 Å below the pair's middle", "top of band 4", "wall 0.7 Å above the pair's middle", "top of band 5", "wall 1.7 Å above the pair's middle", "top of band 6", "wall 2.7 Å above the pair's middle", "top of band 7", "wall 3.7 Å above the pair's middle", "defect deep in B"], "energies_eV": {"r²SCAN+rVV10": [0.0, -0.123, 0.994, 0.192, 0.236, -0.988, 0.021, -0.786, -0.764, -1.156, -0.179, -0.596, 0.275, -0.686, 0.157, -0.894, -0.862], "r²SCAN": [0.0, -0.127, 0.995, 0.196, 0.249, -0.955, 0.058, -0.745, -0.715, -1.107, -0.124, -0.555, 0.313, -0.649, 0.187, -0.865, -0.833], "PBEsol": [0.0, -0.101, 0.915, 0.176, 0.215, -0.942, -0.02, -0.766, -0.75, -1.111, -0.217, -0.581, 0.229, -0.661, 0.121, -0.845, -0.819], "LDA": [0.0, -0.103, 0.954, 0.182, 0.218, -0.975, -0.017, -0.797, -0.783, -1.154, -0.229, -0.607, 0.235, -0.688, 0.129, -0.875, -0.848], "HSE06": [0.0, -0.118, 0.98, 0.19, 0.24, -0.96, 0.036, -0.758, -0.73, -1.116, -0.149, -0.563, 0.296, -0.656, 0.173, -0.865, -0.834]}}, "in_r²SCAN+rVV10": {"clean_wall_energy_mJ_per_m2": 292, "single_domain": {"lattice_Å": {"a": 3.104, "c": 4.973}, "change_of_polarisation_as_the_wall_passes_by_Berry_phases_µC_per_cm2": 269.7}, "deep_in_A": {"a vacancy of Al": {"distances_of_the_nearest_counter_ions_from_the_empty_site_Å": [2.05, 2.1, 2.12, 2.34, 2.97]}, "O in place of N": {"distances_to_the_nearest_counter_ions_Å": [1.87, 1.87, 1.88, 2.66, 3.61], "Bader_charge": -1.77}, "from_the_first_part_to_the_second_Å": [-2.97, -0.02, 0.0], "furthest_move_of_a_host_atom": "Al, by 0.64 Å"}, "deep_in_B": {"a vacancy of Al": {"distances_of_the_nearest_counter_ions_from_the_empty_site_Å": [2.04, 2.1, 2.11, 2.12, 3.12]}, "O in place of N": {"distances_to_the_nearest_counter_ions_Å": [1.81, 1.82, 1.82, 2.83, 3.6], "Bader_charge": -1.76}, "from_the_first_part_to_the_second_Å": [-2.12, -0.02, 0.0], "furthest_move_of_a_host_atom": "N, by 0.22 Å"}, "at_the_lowest_of_the_wall's_places": {"a vacancy of Al": {"distances_of_the_nearest_counter_ions_from_the_empty_site_Å": [1.94, 2.05, 2.07, 2.17, 3.07]}, "O in place of N": {"distances_to_the_nearest_counter_ions_Å": [1.81, 1.81, 1.83, 2.82, 3.6], "Bader_charge": -1.76}, "from_the_first_part_to_the_second_Å": [-2.17, -0.07, 0.04], "furthest_move_of_a_host_atom": "N, by 0.20 Å"}}, "from_the_last_filled_level_to_the_first_empty_one_on_the_k-mesh_deep_in_A_deep_in_B_and_at_the_lowest_place_eV": {"about": "The charged sheet bends the bands across this cell, which can narrow these by 1 eV or more, and in a squat cell its images can widen them. So they're neither the crystal's gap nor a lone defect's level.", "r²SCAN+rVV10": [3.27, 3.17, 3.26], "HSE06": [4.04, 3.93, 4.03], "with_the_walls_and_no_defect": {"r²SCAN+rVV10": 5.59, "HSE06": 6.35}}, "structure_in_r²SCAN+rVV10": {"about": "The atoms within 3.9 Å of the first-named part of the defect at the lowest of the wall's places, in Å from it.", "atoms": ["N 0.501 1.839 0.388", "N 0.113 -1.329 1.552", "N 0.597 -0.686 -1.864", "O -2.166 -0.072 0.041", "Al -1.662 -1.211 1.380", "Al 2.331 1.663 0.317", "Al -2.393 1.698 0.348", "Al 2.382 -0.631 -1.648", "Al -0.011 2.878 -0.966", "Al -0.009 0.538 -2.995", "Al -2.477 -0.635 -1.656", "N 3.067 -0.013 -0.019", "Al -0.007 -2.356 -1.997", "Al 0.648 2.311 2.110", "Al 0.685 -0.628 3.086", "Al 0.661 -2.967 1.096", "N -1.914 2.882 -1.012", "N 0.571 2.309 -2.709", "Al 3.090 -1.229 1.403", "N -1.928 0.554 -3.015", "N -1.920 -2.385 -2.007", "N 0.095 1.130 3.487", "N 0.552 -3.561 -0.704"]}, "notes_on_the_results": {"doubts": ["Deep in A the defect shifted 1 of the rows beside it by over a third of a reversal.", "Band 2 has a well on its way. Between its images the highest climbs, upwards and downwards, are 0.17 and 1.22 eV in r²SCAN+rVV10, while the other values count only its top and its ends.", "Band 4 has a well on its way. Between its images the highest climbs, upwards and downwards, are 0.04 and 0.39 eV in r²SCAN+rVV10, while the other values count only its top and its ends."]}, "run_times": ["r²SCAN+rVV10 relaxation of the unit cell in our DFT code, with starts or steps proposed by the learned potential PET-MAD, and its Berry phases (4 atoms): 26 s on 8 vCPUs (AMD EPYC).", "r²SCAN+rVV10 relaxations and elastic bands of a clean wall in our DFT code, with starts or steps proposed by the learned potential PET-MAD (108 atoms): 710 s on 8 vCPUs (AMD EPYC).", "r²SCAN+rVV10 single points in our DFT code, with a search for lower electronic states, 2 runs (108 to 216 atoms): 142 to 404 s each on 8 vCPUs (AMD EPYC).", "r²SCAN+rVV10 relaxations and elastic bands of the clean wall in the defect's cell, in our DFT code, with starts or steps proposed by the learned potential PET-MAD (216 atoms): 2,170 s on 16 vCPUs (AMD EPYC).", "r²SCAN+rVV10 relaxations of the defect with the wall at one place, in our DFT code, with starts or steps proposed by the learned potential PET-MAD, 10 runs (215 atoms): 114 to 331 s each on 16 vCPUs (AMD EPYC, Intel Xeon).", "r²SCAN+rVV10 relaxations in our DFT code, where the defect's forms at the wall's places differed, from each other's: 6 s on 16 vCPUs (AMD EPYC).", "r²SCAN+rVV10 elastic bands of one step of the wall, in our DFT code, with starts or steps proposed by the learned potential PET-MAD, 7 runs (215 atoms): 510 to 1,327 s each on 16 vCPUs (AMD EPYC).", "r²SCAN relaxation of the unit cell in our DFT code, with starts or steps proposed by the learned potential PET-MAD, and its Berry phases (4 atoms): 22 s on 8 vCPUs (AMD EPYC).", "r²SCAN single points in our DFT code, with a search for lower electronic states (216 atoms): 356 s on 8 vCPUs (AMD EPYC).", "PBEsol relaxation of the unit cell in our DFT code, with starts or steps proposed by the learned potential PET-MAD, and its Berry phases (4 atoms): 20 s on 8 vCPUs (AMD EPYC).", "PBEsol single points in our DFT code, with a search for lower electronic states (216 atoms): 223 s on 8 vCPUs (AMD EPYC).", "LDA relaxation of the unit cell in our DFT code, with starts or steps proposed by the learned potential PET-MAD, and its Berry phases (4 atoms): 17 s on 8 vCPUs (AMD EPYC).", "LDA single points in our DFT code, with a search for lower electronic states (216 atoms): 212 s on 8 vCPUs (AMD EPYC).", "HSE06 relaxation of the unit cell in our DFT code, with starts or steps proposed by the learned potential PET-MAD (4 atoms): 19 s on 8 vCPUs (AMD EPYC).", "HSE06 single points in our DFT code, with a search for lower electronic states, 2 runs (215 to 216 atoms): 95 to 172 s each on one H200.", "r²SCAN+rVV10 single points in our DFT code, with a search for lower electronic states (215 atoms): 809 s on 16 vCPUs (Intel Xeon).", "r²SCAN single points in our DFT code, with a search for lower electronic states (215 atoms): 327 s on 16 vCPUs (AMD EPYC).", "PBEsol single points in our DFT code, with a search for lower electronic states (215 atoms): 330 s on 16 vCPUs (AMD EPYC).", "LDA single points in our DFT code, with a search for lower electronic states (215 atoms): 242 s on 16 vCPUs (AMD EPYC)."]}